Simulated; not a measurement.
{"material": "amorphous Hf₆₄Sr₃₆ oxide", "nominal_atomic_percent": {"Hf": 24.24, "O": 62.12, "Sr": 13.64}, "how_its_cells_were_made": "The learned potential PET-MAD-S 1.6 cooled 6 melts of about 99 atoms (starting temperature 4400 to 4500 K) at 97 to 290 K/ps, with its pressure corrected to DFT's, to 45% of their starting temperature, and then to 300 K in a few ps. VASP, in r²SCAN+rVV10 without spin, then relaxed each glass's atoms and volume at 0 K. Springs kept the hot anions from pairing. So fast a quench leaves more disorder than a real glass has, and the composition may really crystallise or unmix.", "cell": "Number 4 of 6. One cell's values scatter about the glass's.", "atoms_in_the_cell": {"Hf": 24, "O": 61, "Sr": 13}, "structure": {"method": "A learned potential's quench, last relaxed in r²SCAN+rVV10 by our DFT code.", "cubic_cell_side_angstrom": 11.272, "positions_angstrom": {"Hf": [[5.6, 6.17, 2.57], [4.16, 0.29, 7.23], [9.47, 3.33, 6.09], [3.43, 8.47, 9.62], [7.44, 0.88, 6.98], [2.26, 6.59, 3.5], [3.06, 0.52, 3.75], [10.24, 1.91, 9.02], [7.91, 4.26, 8.92], [5.92, 3.39, 0.18], [3.27, 3.23, 2.03], [5.06, 6.13, 6.14], [9.38, 9.54, 6.68], [5.81, 9.02, 7.68], [9.12, 2.74, 0.96], [8.63, 9.11, 1.98], [2.05, 3.44, 10.17], [0.09, 4.15, 2.66], [0.21, 9.26, 3.4], [6.03, 0.7, 1.97], [7.97, 6.81, 7.37], [1.34, 6.86, 0.28], [4.61, 3.37, 8.0], [3.48, 9.12, 1.53]], "O": [[1.07, 11.23, 3.69], [7.87, 8.75, 8.1], [2.82, 0.82, 5.85], [9.19, 0.16, 8.01], [10.13, 4.02, 4.41], [9.38, 7.57, 6.2], [7.73, 10.56, 5.83], [6.49, 7.65, 6.16], [1.12, 7.9, 4.58], [5.28, 2.77, 2.06], [5.39, 9.06, 9.66], [0.87, 1.81, 9.77], [3.36, 7.44, 0.1], [3.37, 9.87, 3.39], [8.06, 2.1, 5.38], [3.18, 10.22, 8.4], [9.98, 7.94, 2.94], [4.32, 4.25, 6.22], [3.75, 5.13, 2.61], [5.94, 3.71, 9.42], [6.1, 11.08, 8.13], [5.57, 1.91, 6.79], [1.43, 3.27, 1.19], [0.98, 5.84, 1.91], [10.03, 3.82, 9.36], [9.6, 1.3, 10.84], [10.89, 7.37, 10.83], [9.68, 4.64, 1.68], [6.21, 5.25, 0.95], [3.7, 1.72, 8.63], [11.18, 9.57, 7.53], [4.37, 7.48, 7.78], [10.31, 10.34, 1.99], [10.56, 2.24, 2.3], [2.73, 4.09, 8.4], [3.09, 1.06, 1.74], [10.29, 10.08, 4.95], [1.68, 7.72, 9.03], [7.91, 3.77, 10.93], [1.58, 8.31, 2.0], [3.49, 6.75, 5.15], [9.08, 5.04, 6.97], [5.18, 0.63, 3.8], [8.34, 2.54, 7.94], [4.34, 7.67, 2.65], [6.15, 1.33, 11.24], [7.45, 10.61, 2.6], [3.01, 2.63, 3.9], [11.01, 2.37, 6.91], [6.54, 5.26, 7.49], [4.68, 9.86, 6.22], [7.75, 1.99, 2.09], [1.32, 4.95, 4.17], [8.48, 6.18, 9.23], [2.43, 9.83, 11.06], [3.81, 3.26, 11.14], [8.52, 8.88, 0.11], [7.27, 7.5, 2.55], [5.08, 10.34, 1.17], [6.16, 5.51, 4.4], [1.27, 5.18, 10.46]], "Sr": [[2.01, 3.52, 5.9], [2.33, 8.43, 6.59], [8.87, 6.25, 4.12], [8.56, 6.38, 0.33], [0.59, 0.19, 6.23], [11.06, 6.03, 8.76], [3.91, 0.42, 10.62], [0.07, 9.51, 9.89], [5.77, 9.4, 4.14], [7.38, 10.54, 10.2], [5.71, 2.99, 4.55], [0.7, 0.74, 1.14], [9.2, 0.68, 3.68]]}}, "density": {"method": "The volume that VASP's r²SCAN+rVV10 gave after the learned potential's quench.", "known_error": "It was 4% from the measured density (root mean square) in 45 oxide glasses and dense films.", "g_per_cm3": 7.42}, "thermal_conductivity": {"method": "Calculated by the harmonic theory of Allen and Feldman, in r²SCAN+rVV10 without spin, by our plane-wave PAW DFT code. That relaxed the cell's atoms again at its volume, to 0.003 eV/Å, and found its force constants by perturbation theory, at 500 eV and Γ. They were interpolated to 4×4×4 wavevectors, with the long-ranged forces of the Born charges. A mode's diffusivity sums its couplings to the others by the heat flux, and we gave that sum's delta function a Gaussian's standard deviation of 0.99 meV, which is four spacings of the lower half of the modes. The modes have Bose–Einstein statistics, and the structure is frozen at every temperature. Anharmonicity, the long free paths of sound waves, any electrons' heat and a film's interfaces are left out.", "known_error": "It usually reads low, and it failed its check on films. For about 55 bulk oxide glasses at room temperature, it gave a median 0.8 of the measured value, and 0.65 to 1.1 for eight in ten. About a quarter of those were measured as diffusivities, which we multiplied by our own heat capacities. For 19 oxide and nitride films the median was 0.8 too, but that range was 0.5 to 1.6, and it predicted the changes between one laboratory's films no better than assuming none. In–Zn and In–Ga–Zn oxides read 0.45 to 0.75, and no oxide of Hf or Zr could be checked. Other temperatures are nearly unchecked, and the cold values can be much lower still, as Si₃N₄'s was at 100 K.", "cautions": ["Some of these results are doubtful; see the notes after them."], "at_300_k_w_per_m_k": 0.715, "along_x_y_and_z_at_300_k_w_per_m_k": [0.708, 0.739, 0.697], "by_temperature_w_per_m_k": {"100 K": 0.397, "150 K": 0.521, "200 K": 0.61, "250 K": 0.672, "300 K": 0.715, "400 K": 0.767, "500 K": 0.796, "600 K": 0.813}, "notes_on_the_results": {"cautions": ["In this cell, some interpolated modes away from Γ are imaginary, and are left out."]}}, "dielectric_response": {"method": "Perturbation theory in r²SCAN+rVV10 by our DFT code, on a shifted 2×2×2 mesh, with the ions' part from the harmonic modes at Γ. One soft mode can dominate that part in a cell.", "known_error": "These weren't themselves checked against measurements. In 356 oxide cells both constants were a median 2% above those of a method in VASP, whose static constant erred by about 25% against measured oxides. That one was 1.6 to 1.8 times too high for five of nine films with much La or Zr, and only 0.4 to 0.6 of the four highest measured constants, those of Nb₂O₅, SrTa₂O₆, LaLuO₃ and a bismuth borate.", "electronic_dielectric_constant": 3.76, "static_dielectric_constant": 20.6, "mean_born_charges_e": {"Hf": 4.63, "O": -2.36, "Sr": 2.54}}, "notes_on_the_results": {"remarks": ["1 of the 6 melts showed Bragg peaks at first, and ended amorphous only when cooled again, faster."]}, "run_times": ["r²SCAN+rVV10 relaxation, perturbation theory with a field and Allen–Feldman sums in our DFT code (98 atoms): 800 s on 16 vCPUs (AMD EPYC)."]}